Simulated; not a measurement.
{"formula": "ThN", "space_group": "Fm-3m", "property": "relaxed structure and ground state", "method": {"name": "PBE", "program": "dft", "in_general": "The crystal is relaxed with density functional theory in a plane-wave PAW code, using PBE, a GGA functional, with spin. DFT starts from a learned potential's guess (PET-MAD or PET-OMat) where that lies near the starting structure, and from the starting structure too where the guess goes far. A few collinear magnetic orders are tried wherever a moment survives, and the relaxation keeps the starting symmetry unless such an order lowers it. All this is at 0 K, for perfectly ordered crystals, without zero-point energy, spin–orbit coupling, a Hubbard U or long-range dispersion forces."}, "notes": ["Thorium has no stable isotope, so this crystal is radioactive."], "values": {"volume_Å3_per_atom": 17.31, "density_g_per_cm3": 11.8, "formation_energy_eV_per_atom": -1.539, "band_gap_eV": 0.0, "magnetic_order": "none"}, "structure": {"cell": {"a": 5.173}, "sites": [["Th", "4a", 0, 0, 0], ["N", "4b", 0.5, 0.5, 0.5]], "relaxed_in": "PBE", "starting_structure": "a measured one from the Crystallography Open Database", "before_relaxation": {"space_group": "Fm-3m", "cell": {"a": 5.15}, "sites": [["Th", "4a", 0, 0, 0], ["N", "4b", 0.5, 0.5, 0.5]]}}, "measured": ["Measured at an unlisted temperature: a = 5.150 Å (Holleck and Smailos, Journal of Nuclear Materials 91, 237, 1980; COD 1538279). The relaxed volume is 1.4% larger."], "notes_on_the_results": {"notes": ["Relaxed ThN: space group Fm-3m, 2 atoms in the primitive cell, 17.31 Å³ per atom, 11.80 g/cm³", "Neighbours: Th has 6 N at 2.59 Å and 12 Th at 3.66 Å [ThN₆ octahedron]. N has 6 Th at 2.59 Å.", "Formation energy: −1.539 eV per atom, from fcc Th (space group Fm-3m) and N₂ molecules.", "Magnetism: no moments. No lower state came from starting with parallel spins.", "Band gap (PBE): none, so it is a metal. The density of states at the Fermi level, averaged over about 0.1 eV, is 0.54 per eV per atom."]}, "run_times": {"this_calculation": ["PBE single point, 4 runs (2 atoms): from 3 s (7×7×7 k-mesh, spin-polarised) to 3 s (12×12×12 k-mesh, spin-polarised, light settings) on 4 vCPUs (AMD EPYC), summing to 12 s.", "PBE relaxation, 2 runs (2 atoms, 4 steps): 4 s (14×14×14 k-mesh) and 5 s (18×18×18 k-mesh) on 4 vCPUs (AMD EPYC).", "PBE single point with band energies (2 atoms, 11×11×11 k-mesh, bands at 199 k-points): 3 s on 4 vCPUs (AMD EPYC).", "Together these used 96 vCPU-seconds."]}}